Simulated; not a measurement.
{"formula": "Nb2VAuN", "space_group": "P4/mmm", "property": "optical response and colour of a metal", "method": {"name": "r²SCAN", "program": "dft", "known_error": "In our tests on 21 metals, its reflectance near 633 nm missed the measured one by 4 percentage points in the median, but by 19 to 28 in copper, TiN and AuAl₂, and in an earlier test by 38 in VN."}, "notes": ["The spectrum is that of independent particles, without local fields or spin–orbit coupling. The free electrons' damping isn't calculated, but taken as 0.1 eV. The transitions between bands are smeared by 0.1 eV, and their lifetimes, which would smooth peaks and dips, are left out.", "A reflectance is a flat surface's at normal incidence, and the colour is that of its mirror reflection in daylight. They and ε are means over polarisations. The film is free-standing and has that mean ε, and the sunlight is AM1.5G. The sphere is far smaller than the wavelength, and a value for a range is a mean over photon energy. The dip is the lowest clear local minimum from 390 to 750 nm, and its place is only rough.", "r²SCAN puts the filled d bands of Au too high, so any transitions from them begin too low, in a true metal by some tenths of an eV. These are the figures of the magnetic order that is given, and can change much with that order. The plasma energy and colour can be far off if the moments are false.", "The lowest plasmon is taken as the first energy at which ε₁ rises through zero with an ε₂ under 2, or under 5 if that zero is sharp. The strongest peak of energy loss can lie far higher. Over 8 eV ε₁ often grazes zero, so the plasmon can be many eV wide, and another zero could have counted. Its energy hasn't been tested against measurement.", "The remaining notes are on the crystal's structure and ground state.", "r²SCAN can give a metal moments that are too large, or that the real one lacks, and can choose the wrong order."], "structure": {"cell": {"a": 4.229, "c": 4.052}, "sites": [["Nb", "2e", 0, 0.5, 0.5], ["V", "1a", 0, 0, 0], ["Au", "1c", 0.5, 0.5, 0], ["N", "1b", 0, 0, 0.5]], "relaxed_in": "r²SCAN", "starting_structure": "a calculated one from the Alexandria database"}, "values": {"unscreened_plasma_energy_of_free_electrons_eV": 3.47, "least_unscreened_plasma_energy_over_polarisations_eV": 2.48, "polarisation_of_plasmon_and_onset": "across c", "lowest_plasmon_eV": 13.57, "interband_onset_eV": null, "reflectance_percent": {"450 nm": 59, "550 nm": 54, "633 nm": 52, "650 nm": 52}, "permittivity_at_633_nm": {"ε1": 7.9, "ε2": 23}, "dip_in_reflectance": {"wavelength_nm": 700, "reflectance_percent": 52}, "interband_ε2": {"0.5 eV": 42, "0.75 eV": 38, "1 eV": 26, "1.25 eV": 24, "1.5 eV": 23, "2 eV": 24, "3 eV": 15, "5 eV": 6.5}, "colour_CIELAB": {"L*": 79, "a*": 0, "b*": -3, "C*": 3}, "sunlight_absorbed_by_an_opaque_piece_percent": 44, "daylight_through_a_10_nm_film_percent": 18, "width_of_hyperbolic_range_eV": 0.0, "absorption_of_a_small_sphere_in_water_um2_per_um3": {"400 to 700 nm": 12, "700 to 1350 nm": 5.1}, "mean_interband_ε2_from_800_to_2500_nm": 29}, "ground_state": {"method": "r²SCAN", "program": "dft", "energy_above_hull_meV_per_atom": 67, "magnetic_order": "antiferromagnetic"}, "notes_on_the_results": {"notes": ["The free electrons' plasma energy is 3.47 eV (3.9 across c and 2.5 along c). The plasmon is given for light polarised across c, where the crystal conducts best. That polarisation's ε₁ first rises through zero at 1.33 eV, but with an ε₂ of 24 that is too damped to count as a plasmon. The lowest zero that is sharp, or has little loss, is the plasmon at 13.57 eV.", "Up to 8 eV, the mean ε₂ of the transitions between bands has a local peak of 11 at 6.4 eV. For light polarised across c, the ε₂ of the transitions between bands is already over 1 at 0.3 eV, the lowest energy that is looked at, so no onset is given. A clear window, in which it stays under 1 just above the plasmon, is looked for only where the plasmon lies under 5 eV.", "Between 0.5 and 5 eV, a small sphere of it in water absorbs with its most prominent peak at 4.85 eV, where its cross-section for each volume is 66 μm² per μm³ and ε is −0.86 + 6.7i. The sphere's plasmon needs ε₁ near −3.5 and a small ε₂.", "From 0.61 eV to 1.33 eV, ε₁ is negative for one polarisation and positive for another, and that is the widest of several such stretches. But to count as hyperbolic it has to be larger in size than ε₂ in both, and no such range is 0.05 eV wide. Within that stretch it comes nearest at 0.93 eV, where ε is −15 + 32i across c and 12 + 27i along c."]}, "run_times": {"this_property": ["r²SCAN single point with independent-particle optics (10 atoms, 576 k-points, 140 bands, k·p interpolation between the k-points, spin-polarised): 2.6 min on 4 vCPUs (AMD EPYC)."]}}